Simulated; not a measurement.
{"formula": "C7H16N2O4", "space_group": "P2_1", "property": "spin–orbit splittings at the band edges", "method": {"name": "r²SCAN with spin–orbit coupling", "program": "dft", "known_error": "In our tests on 11 semiconductors with no atom heavier than tellurium, r²SCAN's split-off energies were typically 5% under the measured ones (in Carrier and Wei, arXiv:cond-mat/0403409), while its gaps are usually too narrow, and its spin splittings have had only one test against measurement (Sakano et al., arXiv:1205.3005)."}, "notes": ["The bands, and so the gap, were made self-consistent with spin–orbit coupling, with no atom moved.", "The remaining notes are on the crystal's structure and ground state.", "In a crystal of molecules, the gap in r²SCAN+rVV10 was typically 35 to 45% narrower than by G₀W₀ in our tests."], "caution": "The crystal's structure or ground state is in some doubt; see the notes after the results.", "values": {"r²SCAN_gap_without_the_coupling_eV": 5.26, "r²SCAN_gap_with_the_coupling_eV": 5.26, "valence_top_at": "Γ", "conduction_bottom_at": "Γ", "valence_spin_splitting_meV": 0, "valence_spin_splitting_coefficient_α_eV_Å": "under 0.05", "conduction_spin_splitting_meV": 0, "conduction_spin_splitting_coefficient_α_eV_Å": "under 0.05"}, "structure": {"cell": {"a": 7.747, "b": 7.098, "c": 8.747, "beta": 110.85}, "sites": [["C", "2a", 0.0099, 0, 0.2274], ["C", "2a", 0.1418, 0.7336, 0.4121], ["C", "2a", 0.1334, 0.0909, 0.1433], ["C", "2a", 0.1642, 0.5229, 0.4233], ["C", "2a", 0.1947, 0.5324, 0.8774], ["C", "2a", 0.3377, 0.0771, 0.2434], ["C", "2a", 0.4875, 0.083, 0.7222], ["H", "2a", -0.0036, 0.7075, 0.1689], ["H", "2a", 0.0367, 0.0723, 0.3441], ["H", "2a", 0.0483, 0.4619, 0.4499], ["H", "2a", 0.0946, 0.2393, 0.1249], ["H", "2a", 0.1642, 0.4616, 0.3091], ["H", "2a", 0.1485, 0.8928, -0.0178], ["H", "2a", 0.2915, 0.4891, 0.5239], ["H", "2a", 0.2944, 0.9292, 0.7834], ["H", "2a", 0.3984, 0.176, 0.6283], ["H", "2a", 0.3336, 0.1474, 0.8664], ["H", "2a", 0.3684, 0.1475, 0.3612], ["H", "2a", 0.3815, 0.9309, 0.2675], ["H", "2a", 0.419, 0.1436, 0.1788], ["H", "2a", 0.3844, 0.6532, 0.2069], ["H", "2a", 0.5141, -0.0434, 0.6646], ["H", "2a", 0.4901, 0.9729, 0.9414], ["O", "2a", 0.0898, 0.0158, 0.9828], ["O", "2a", 0.2006, 0.8346, 0.5351], ["O", "2a", 0.242, 0.6979, 0.9245], ["O", "2a", 0.3032, 0.3935, 0.9106], ["N", "2a", 0.0511, 0.8024, 0.2613], ["N", "2a", 0.3926, 0.0297, 0.8352]], "relaxed_in": "r²SCAN+rVV10", "starting_structure": "a measured one from the Crystallography Open Database"}, "ground_state": {"method": "r²SCAN+rVV10", "program": "dft", "energy_above_hull_meV_per_atom": 100, "magnetic_order": "none"}, "notes_on_the_results": {"notes": ["Without the coupling, neither edge is a threefold level that lies clear of the other bands, so no split-off energy is given.", "Spins at the valence edge: the band's two branches lie within 1 meV of each other. Near Γ they have no splitting that is linear in k, or one with a coefficient under 0.05 eV Å. The fit gives about 0.005, which is too small to be resolved here.", "Spins at the conduction edge: the band's two branches lie within 1 meV of each other. Near Γ they have no splitting that is linear in k, or one with a coefficient under 0.05 eV Å.", "The remaining notes are on the crystal's structure and ground state.", "The crystal's relaxation moved far from the starting structure.", "Its volume ends 8% smaller than in the measured structure from which it began. The calculation leaves out thermal and zero-point expansion."]}, "run_times": {"this_property": ["r²SCAN single point, 2 runs (58 atoms): 10 s (24 k-points) and 20 s (90 k-points) on 16 vCPUs (AMD EPYC).", "r²SCAN single point with band energies, 2 runs (58 atoms, 24 k-points): 13 s (bands at 15 k-points) and 27 s (bands at 75 k-points) on 16 vCPUs (AMD EPYC).", "r²SCAN+SOC single point with band energies (58 atoms, 24 k-points, with a search for the band edges over many further k-points): 1.7 min on 16 vCPUs (AMD EPYC).", "Together these used 46 vCPU-minutes."]}}